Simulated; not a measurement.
{"material": "amorphous Si₉₄Mg₆ oxynitride with 73% N", "nominal_atomic_percent": {"Mg": 2.48, "N": 42.85, "O": 15.85, "Si": 38.82}, "how_its_cells_were_made": "The learned potential PET-MAD-S 1.6 cooled 6 melts of about 100 atoms (starting temperature 3600 to 4200 K) at 79 to 93 K/ps, with its pressure corrected to DFT's, to 45% of their starting temperature, and then to 300 K in a few ps. VASP, in r²SCAN+rVV10 without spin, then relaxed each glass's atoms and volume at 0 K. Springs kept the hot anions from pairing. So fast a quench leaves more disorder than a real glass has, and the composition may really crystallise or unmix.", "cell": "Number 5 of 6. One cell's values scatter about the glass's.", "atoms_in_the_cell": {"Mg": 2, "N": 44, "O": 16, "Si": 40}, "structure": {"method": "A learned potential's quench, last relaxed in r²SCAN+rVV10 by our DFT code.", "cubic_cell_side_angstrom": 10.574, "positions_angstrom": {"Mg": [[8.15, 5.19, 0.41], [10.02, 3.05, 1.98]], "N": [[10.37, 7.07, 4.58], [0.4, 1.59, 9.2], [2.91, 7.13, 3.24], [4.34, 6.35, 0.77], [5.1, 1.29, 5.63], [2.18, 7.62, 6.02], [1.99, 5.85, 10.36], [3.87, 9.73, 7.25], [9.66, 4.55, 3.25], [1.83, 1.71, 3.2], [8.83, 2.78, 0.07], [3.0, 3.05, 4.83], [6.92, 0.92, 1.07], [10.1, 10.21, 4.69], [5.79, 9.71, 9.58], [2.89, 4.28, 2.03], [2.67, 3.26, 9.72], [10.27, 4.07, 8.19], [0.19, 2.19, 5.76], [7.25, 8.78, 0.82], [4.12, 9.28, 4.55], [1.0, 9.57, 2.47], [8.93, 10.43, 9.92], [4.85, 2.46, 2.62], [0.62, 6.83, 7.67], [1.09, 9.64, 8.14], [6.44, 0.11, 3.75], [6.79, 6.28, 9.93], [7.95, 8.32, 8.41], [4.86, 10.16, 1.9], [0.47, 6.73, 1.91], [8.7, 3.97, 5.86], [0.49, 3.99, 0.49], [9.94, 0.92, 1.92], [3.21, 7.95, 8.95], [5.14, 5.26, 3.18], [9.27, 0.07, 7.27], [6.47, 5.6, 7.31], [7.43, 5.75, 4.72], [4.76, 6.7, 5.35], [9.67, 6.15, 10.01], [8.88, 8.82, 3.09], [2.42, 0.62, 5.96], [6.24, 7.88, 3.23]], "O": [[5.53, 7.74, 7.84], [2.98, 0.79, 8.89], [5.27, 4.07, 5.75], [8.11, 1.44, 5.34], [8.45, 8.35, 5.87], [2.07, 1.1, 0.71], [8.4, 6.5, 2.16], [6.75, 10.09, 6.48], [3.89, 2.72, 7.47], [2.45, 8.26, 0.84], [7.23, 3.38, 3.36], [6.36, 4.38, 1.08], [3.68, 5.23, 7.58], [8.81, 6.13, 7.37], [0.76, 4.89, 5.84], [4.99, 4.26, 9.55]], "Si": [[7.81, 5.34, 6.37], [4.65, 8.9, 8.51], [5.37, 9.37, 3.38], [1.74, 1.85, 4.99], [9.6, 0.87, 5.77], [6.82, 6.9, 8.4], [3.75, 5.82, 2.35], [2.02, 1.69, 9.77], [5.56, 5.4, 10.55], [8.56, 1.16, 0.52], [1.67, 7.98, 2.23], [0.82, 6.53, 5.94], [5.97, 6.44, 4.14], [7.66, 9.21, 9.79], [10.24, 0.07, 8.69], [1.85, 8.02, 7.79], [9.9, 6.2, 3.07], [2.19, 4.26, 0.43], [3.77, 3.89, 8.57], [1.24, 0.64, 1.99], [3.44, 7.68, 4.85], [4.95, 5.5, 6.56], [8.3, 4.32, 4.21], [5.81, 1.02, 2.41], [7.67, 7.99, 2.24], [9.95, 10.1, 2.95], [10.03, 5.83, 8.42], [9.49, 8.55, 4.69], [10.2, 3.13, 9.67], [10.3, 3.74, 6.45], [4.33, 2.78, 5.9], [5.88, 3.87, 2.57], [2.43, 0.01, 7.59], [3.18, 2.89, 3.1], [8.09, 9.37, 7.07], [5.97, 9.99, 0.65], [6.68, 0.68, 5.33], [4.01, 10.5, 5.74], [3.08, 7.14, 10.43], [0.4, 5.86, 0.41]]}}, "density": {"method": "The volume that VASP's r²SCAN+rVV10 gave after the learned potential's quench.", "known_error": "It was 4% from the measured density (root mean square) in 45 oxide glasses and dense films.", "g_per_cm3": 2.87}, "thermal_conductivity": {"method": "Calculated by the harmonic theory of Allen and Feldman, in r²SCAN+rVV10 without spin, by our plane-wave PAW DFT code. That relaxed the cell's atoms again at its volume, to 0.003 eV/Å, and found its force constants by perturbation theory, at 500 eV and Γ. They were interpolated to 4×4×4 wavevectors, with the long-ranged forces of the Born charges. A mode's diffusivity sums its couplings to the others by the heat flux, and we gave that sum's delta function a Gaussian's standard deviation of 1.8 meV, which is four spacings of the lower half of the modes. The modes have Bose–Einstein statistics, and the structure is frozen at every temperature. Anharmonicity, the long free paths of sound waves, any electrons' heat and a film's interfaces are left out.", "known_error": "It usually reads low, and it failed its check on films. For about 55 bulk oxide glasses at room temperature, it gave a median 0.8 of the measured value, and 0.65 to 1.1 for eight in ten. About a quarter of those were measured as diffusivities, which we multiplied by our own heat capacities. For 19 oxide and nitride films the median was 0.8 too, but that range was 0.5 to 1.6, and it predicted the changes between one laboratory's films no better than assuming none. In–Zn and In–Ga–Zn oxides read 0.45 to 0.75, and no oxide of Hf or Zr could be checked. Other temperatures are nearly unchecked, and the cold values can be much lower still, as Si₃N₄'s was at 100 K.", "cautions": ["Some of these results are doubtful; see the notes after them."], "at_300_k_w_per_m_k": 1.24, "along_x_y_and_z_at_300_k_w_per_m_k": [1.16, 1.18, 1.39], "by_temperature_w_per_m_k": {"100 K": 0.456, "150 K": 0.735, "200 K": 0.951, "250 K": 1.12, "300 K": 1.24, "400 K": 1.41, "500 K": 1.52, "600 K": 1.59}, "notes_on_the_results": {"cautions": ["In this cell, halving or doubling the Gaussian changes the value at 100 K by 12%."]}}, "dielectric_response": {"method": "Perturbation theory in r²SCAN+rVV10 by our DFT code, on a shifted 2×2×2 mesh, with the ions' part from the harmonic modes at Γ. One soft mode can dominate that part in a cell.", "known_error": "These weren't themselves checked against measurements. In 356 oxide cells both constants were a median 2% above those of a method in VASP, whose static constant erred by about 25% against measured oxides. That one was 1.6 to 1.8 times too high for five of nine films with much La or Zr, and only 0.4 to 0.6 of the four highest measured constants, those of Nb₂O₅, SrTa₂O₆, LaLuO₃ and a bismuth borate.", "electronic_dielectric_constant": 3.53, "static_dielectric_constant": 7.43, "mean_born_charges_e": {"Mg": 2.08, "N": -2.32, "O": -1.93, "Si": 3.22}}, "run_times": ["r²SCAN+rVV10 relaxation, perturbation theory with a field and Allen–Feldman sums in our DFT code (102 atoms): 324 s on 16 vCPUs (AMD EPYC)."]}